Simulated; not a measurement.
{"series": "the reactions of one O vacancy (at O189, a vacancy of O) in a stack of Al₂O₃ on As-terminated GaAs(001), by the reagent", "what_changes": "the reagent", "about": "These values are gathered from the members' own records, and the series may have further members that aren't given here. A pair of members is compared in the methods that have both. The methods disagree on it if two put it in opposite orders, each by more than any stated margin, and it's otherwise too close to tell if one is within that margin. Signs are counted likewise. A percentage is null where the mean size is within the margin. Agreement between methods doesn't show that they're right.", "quantities": [{"quantity": "the barrier from the start, in eV", "methods_and_checks": [{"for": ["H that leaves", "a proton that strips its H"], "about": "Plane-wave PAW DFT, with waves that fade out about a cutoff of 510 eV and end at 561, the one k-point (¼, ¼, ¼) and 0.01 eV of Gaussian smearing. A learned potential proposed each route, and r²SCAN and HSE06 each relaxed its ends and its elastic band, unless a member's note says otherwise. The other hybrids are single points on HSE06's path, and the other functionals on r²SCAN's. Each member has its own lowest route, so the partner atoms can differ, as well as what the series changes. A route has a start and an end. Each is this route's own local minimum, with the reactants or the products side by side, and their lowest form can lie well under it. Against 10 measured activation energies of H₂'s reaction with dangling bonds and of the H's loss, with zero-point terms, HSE06 was 0.35 eV off on average (16% of their size). That missed our marks, but beat predicting no change between like cases. The others' mean misses were: HISS 0.36 eV (17%), r²SCAN 0.39 eV (18%). At the Si and Ge of a channel, its barriers counted from H₂ in the gas were on average 0.33 eV too low (21%), and its energies to free an H atom 0.48 eV too high (18%). Some of the measured barriers count from H₂ dissolved in the oxide, which could move that first error by 0.1 eV (6%) either way. Those are all in Si, SiGe, SiC or SiO₂, and no other material's, passivant's or step's energy was checked. On Al₂O₃ on As-terminated GaAs(001): Its faces' As was allowed to bond to the film's metal but not to O, which sets a large dipole. Eight As atoms there are threefold. In HSE06 the film's bands, and probably its defects' levels with them, lie 1.0 eV lower against the channel than on a cation-terminated (001) face, and the barrier for electrons is 0.4 eV in place of 1.4. Measured barriers are nearer the latter."}, {"for": ["H₂"], "about": "Plane-wave PAW DFT, with waves that fade out about a cutoff of 510 eV and end at 561, the one k-point (¼, ¼, ¼) and 0.01 eV of Gaussian smearing. A learned potential proposed each route, and r²SCAN and HSE06 each relaxed its ends and its elastic band, unless a member's note says otherwise. The other hybrids are single points on HSE06's path, and the other functionals on r²SCAN's. Each member has its own lowest route, so the partner atoms can differ, as well as what the series changes. A route has a start and an end. Each is this route's own local minimum, with the reactants or the products side by side, and their lowest form can lie well under it. A site alone was relaxed once from the clean stack's structure, with no search for lower forms. Against 10 measured activation energies of H₂'s reaction with dangling bonds and of the H's loss, with zero-point terms, HSE06 was 0.35 eV off on average (16% of their size). That missed our marks, but beat predicting no change between like cases. The others' mean misses were: HISS 0.36 eV (17%), r²SCAN 0.39 eV (18%). At the Si and Ge of a channel, its barriers counted from H₂ in the gas were on average 0.33 eV too low (21%), and its energies to free an H atom 0.48 eV too high (18%). Some of the measured barriers count from H₂ dissolved in the oxide, which could move that first error by 0.1 eV (6%) either way. Those are all in Si, SiGe, SiC or SiO₂, and no other material's, passivant's or step's energy was checked. On Al₂O₃ on As-terminated GaAs(001): Its faces' As was allowed to bond to the film's metal but not to O, which sets a large dipole. Eight As atoms there are threefold. In HSE06 the film's bands, and probably its defects' levels with them, lie 1.0 eV lower against the channel than on a cation-terminated (001) face, and the barrier for electrons is 0.4 eV in place of 1.4. Measured barriers are nearer the latter."}], "members": [{"member": "H that leaves", "note": "The step is H in the O vacancy → the vacancy + H on a nearby anion, in a cell of charge +1.", "HSE06": 1.98, "HISS": 2.29, "r²SCAN": 2.01}, {"member": "H₂", "note": "The step is the O vacancy + H₂ → 2 H on its cations.", "HSE06": 0.6, "HISS": 0.64, "r²SCAN": 0.52, "r²SCAN+rVV10": 0.54, "RPBE": 0.59}, {"member": "a proton that strips its H", "note": "The step is H in the O vacancy + H on a nearby anion → the vacancy + H₂, in a cell of charge +2. The hybrids' values are single points on r²SCAN's path. In r²SCAN throughout the step a carrier stays in the stack's own bands, or on atoms further from the site, so the reacting atoms have another charge than the cell's, and the energies have no correction.", "r²SCAN": 0.79}], "agreement": {"margin": 0.05, "all methods": {"on_each_member's_sign": {"agree": 2, "disagree": 0}, "on_each_pair's_order": {"agree": 1, "disagree": 0}}, "HSE06 against r²SCAN": {"on_each_member's_sign": {"agree": 2, "disagree": 0}, "on_each_pair's_order": {"agree": 1, "disagree": 0}, "mean_difference": 0.025, "mean_absolute_difference_as_percent_of_the_mean_size": 4.3, "mean_absolute_difference_in_changes_between_members_as_percent_of_their_mean_size": 7.4}, "HISS against r²SCAN": {"on_each_member's_sign": {"agree": 2, "disagree": 0}, "on_each_pair's_order": {"agree": 1, "disagree": 0}, "mean_difference": 0.2, "mean_absolute_difference_as_percent_of_the_mean_size": 15.8, "mean_absolute_difference_in_changes_between_members_as_percent_of_their_mean_size": 10.7}}}, {"quantity": "the reverse barrier, in eV", "methods_and_checks": [{"for": ["H that leaves", "a proton that strips its H"], "about": "Plane-wave PAW DFT, with waves that fade out about a cutoff of 510 eV and end at 561, the one k-point (¼, ¼, ¼) and 0.01 eV of Gaussian smearing. A learned potential proposed each route, and r²SCAN and HSE06 each relaxed its ends and its elastic band, unless a member's note says otherwise. The other hybrids are single points on HSE06's path, and the other functionals on r²SCAN's. Each member has its own lowest route, so the partner atoms can differ, as well as what the series changes. A route has a start and an end. Each is this route's own local minimum, with the reactants or the products side by side, and their lowest form can lie well under it. Against 10 measured activation energies of H₂'s reaction with dangling bonds and of the H's loss, with zero-point terms, HSE06 was 0.35 eV off on average (16% of their size). That missed our marks, but beat predicting no change between like cases. The others' mean misses were: HISS 0.36 eV (17%), r²SCAN 0.39 eV (18%). At the Si and Ge of a channel, its barriers counted from H₂ in the gas were on average 0.33 eV too low (21%), and its energies to free an H atom 0.48 eV too high (18%). Some of the measured barriers count from H₂ dissolved in the oxide, which could move that first error by 0.1 eV (6%) either way. Those are all in Si, SiGe, SiC or SiO₂, and no other material's, passivant's or step's energy was checked. On Al₂O₃ on As-terminated GaAs(001): Its faces' As was allowed to bond to the film's metal but not to O, which sets a large dipole. Eight As atoms there are threefold. In HSE06 the film's bands, and probably its defects' levels with them, lie 1.0 eV lower against the channel than on a cation-terminated (001) face, and the barrier for electrons is 0.4 eV in place of 1.4. Measured barriers are nearer the latter."}, {"for": ["H₂"], "about": "Plane-wave PAW DFT, with waves that fade out about a cutoff of 510 eV and end at 561, the one k-point (¼, ¼, ¼) and 0.01 eV of Gaussian smearing. A learned potential proposed each route, and r²SCAN and HSE06 each relaxed its ends and its elastic band, unless a member's note says otherwise. The other hybrids are single points on HSE06's path, and the other functionals on r²SCAN's. Each member has its own lowest route, so the partner atoms can differ, as well as what the series changes. A route has a start and an end. Each is this route's own local minimum, with the reactants or the products side by side, and their lowest form can lie well under it. A site alone was relaxed once from the clean stack's structure, with no search for lower forms. Against 10 measured activation energies of H₂'s reaction with dangling bonds and of the H's loss, with zero-point terms, HSE06 was 0.35 eV off on average (16% of their size). That missed our marks, but beat predicting no change between like cases. The others' mean misses were: HISS 0.36 eV (17%), r²SCAN 0.39 eV (18%). At the Si and Ge of a channel, its barriers counted from H₂ in the gas were on average 0.33 eV too low (21%), and its energies to free an H atom 0.48 eV too high (18%). Some of the measured barriers count from H₂ dissolved in the oxide, which could move that first error by 0.1 eV (6%) either way. Those are all in Si, SiGe, SiC or SiO₂, and no other material's, passivant's or step's energy was checked. On Al₂O₃ on As-terminated GaAs(001): Its faces' As was allowed to bond to the film's metal but not to O, which sets a large dipole. Eight As atoms there are threefold. In HSE06 the film's bands, and probably its defects' levels with them, lie 1.0 eV lower against the channel than on a cation-terminated (001) face, and the barrier for electrons is 0.4 eV in place of 1.4. Measured barriers are nearer the latter."}], "members": [{"member": "H that leaves", "note": "The step is H in the O vacancy → the vacancy + H on a nearby anion, in a cell of charge +1.", "HSE06": 0.97, "HISS": 1.07, "r²SCAN": 0.81}, {"member": "H₂", "note": "The step is the O vacancy + H₂ → 2 H on its cations.", "HSE06": 1.09, "HISS": 1.31, "r²SCAN": 1.1, "r²SCAN+rVV10": 1.08, "RPBE": 0.9}, {"member": "a proton that strips its H", "note": "The step is H in the O vacancy + H on a nearby anion → the vacancy + H₂, in a cell of charge +2. The hybrids' values are single points on r²SCAN's path. In r²SCAN throughout the step a carrier stays in the stack's own bands, or on atoms further from the site, so the reacting atoms have another charge than the cell's, and the energies have no correction.", "r²SCAN": 2.39}], "agreement": {"margin": 0.05, "all methods": {"on_each_member's_sign": {"agree": 2, "disagree": 0}, "on_each_pair's_order": {"agree": 1, "disagree": 0}}, "HSE06 against r²SCAN": {"on_each_member's_sign": {"agree": 2, "disagree": 0}, "on_each_pair's_order": {"agree": 1, "disagree": 0}, "mean_difference": 0.075, "mean_absolute_difference_as_percent_of_the_mean_size": 8.9, "mean_absolute_difference_in_changes_between_members_as_percent_of_their_mean_size": 58.6}, "HISS against r²SCAN": {"on_each_member's_sign": {"agree": 2, "disagree": 0}, "on_each_pair's_order": {"agree": 1, "disagree": 0}, "mean_difference": 0.235, "mean_absolute_difference_as_percent_of_the_mean_size": 24.6, "mean_absolute_difference_in_changes_between_members_as_percent_of_their_mean_size": 17.2}}}, {"quantity": "the reaction energy, in eV", "methods_and_checks": [{"for": ["H that leaves", "a proton that strips its H"], "about": "Plane-wave PAW DFT, with waves that fade out about a cutoff of 510 eV and end at 561, the one k-point (¼, ¼, ¼) and 0.01 eV of Gaussian smearing. A learned potential proposed each route, and r²SCAN and HSE06 each relaxed its ends and its elastic band, unless a member's note says otherwise. The other hybrids are single points on HSE06's path, and the other functionals on r²SCAN's. Each member has its own lowest route, so the partner atoms can differ, as well as what the series changes. A route has a start and an end. Each is this route's own local minimum, with the reactants or the products side by side, and their lowest form can lie well under it. Against 10 measured activation energies of H₂'s reaction with dangling bonds and of the H's loss, with zero-point terms, HSE06 was 0.35 eV off on average (16% of their size). That missed our marks, but beat predicting no change between like cases. The others' mean misses were: HISS 0.36 eV (17%), r²SCAN 0.39 eV (18%). At the Si and Ge of a channel, its barriers counted from H₂ in the gas were on average 0.33 eV too low (21%), and its energies to free an H atom 0.48 eV too high (18%). Some of the measured barriers count from H₂ dissolved in the oxide, which could move that first error by 0.1 eV (6%) either way. Those are all in Si, SiGe, SiC or SiO₂, and no other material's, passivant's or step's energy was checked. On Al₂O₃ on As-terminated GaAs(001): Its faces' As was allowed to bond to the film's metal but not to O, which sets a large dipole. Eight As atoms there are threefold. In HSE06 the film's bands, and probably its defects' levels with them, lie 1.0 eV lower against the channel than on a cation-terminated (001) face, and the barrier for electrons is 0.4 eV in place of 1.4. Measured barriers are nearer the latter."}, {"for": ["H₂"], "about": "Plane-wave PAW DFT, with waves that fade out about a cutoff of 510 eV and end at 561, the one k-point (¼, ¼, ¼) and 0.01 eV of Gaussian smearing. A learned potential proposed each route, and r²SCAN and HSE06 each relaxed its ends and its elastic band, unless a member's note says otherwise. The other hybrids are single points on HSE06's path, and the other functionals on r²SCAN's. Each member has its own lowest route, so the partner atoms can differ, as well as what the series changes. A route has a start and an end. Each is this route's own local minimum, with the reactants or the products side by side, and their lowest form can lie well under it. A site alone was relaxed once from the clean stack's structure, with no search for lower forms. Against 10 measured activation energies of H₂'s reaction with dangling bonds and of the H's loss, with zero-point terms, HSE06 was 0.35 eV off on average (16% of their size). That missed our marks, but beat predicting no change between like cases. The others' mean misses were: HISS 0.36 eV (17%), r²SCAN 0.39 eV (18%). At the Si and Ge of a channel, its barriers counted from H₂ in the gas were on average 0.33 eV too low (21%), and its energies to free an H atom 0.48 eV too high (18%). Some of the measured barriers count from H₂ dissolved in the oxide, which could move that first error by 0.1 eV (6%) either way. Those are all in Si, SiGe, SiC or SiO₂, and no other material's, passivant's or step's energy was checked. On Al₂O₃ on As-terminated GaAs(001): Its faces' As was allowed to bond to the film's metal but not to O, which sets a large dipole. Eight As atoms there are threefold. In HSE06 the film's bands, and probably its defects' levels with them, lie 1.0 eV lower against the channel than on a cation-terminated (001) face, and the barrier for electrons is 0.4 eV in place of 1.4. Measured barriers are nearer the latter."}], "members": [{"member": "H that leaves", "note": "The step is H in the O vacancy → the vacancy + H on a nearby anion, in a cell of charge +1.", "HSE06": 1.02, "HISS": 1.21, "r²SCAN": 1.19}, {"member": "H₂", "note": "The step is the O vacancy + H₂ → 2 H on its cations.", "HSE06": -0.49, "HISS": -0.67, "r²SCAN": -0.58, "r²SCAN+rVV10": -0.54, "RPBE": -0.31}, {"member": "a proton that strips its H", "note": "The step is H in the O vacancy + H on a nearby anion → the vacancy + H₂, in a cell of charge +2. The hybrids' values are single points on r²SCAN's path. In r²SCAN throughout the step a carrier stays in the stack's own bands, or on atoms further from the site, so the reacting atoms have another charge than the cell's, and the energies have no correction.", "r²SCAN": -1.6}], "agreement": {"margin": 0.05, "all methods": {"on_each_member's_sign": {"agree": 2, "disagree": 0}, "on_each_pair's_order": {"agree": 1, "disagree": 0}}, "HSE06 against r²SCAN": {"on_each_member's_sign": {"agree": 2, "disagree": 0}, "on_each_pair's_order": {"agree": 1, "disagree": 0}, "mean_difference": -0.04, "mean_absolute_difference_as_percent_of_the_mean_size": 14.7, "mean_absolute_difference_in_changes_between_members_as_percent_of_their_mean_size": 14.7}, "HISS against r²SCAN": {"on_each_member's_sign": {"agree": 2, "disagree": 0}, "on_each_pair's_order": {"agree": 1, "disagree": 0}, "mean_difference": -0.035, "mean_absolute_difference_as_percent_of_the_mean_size": 6.2, "mean_absolute_difference_in_changes_between_members_as_percent_of_their_mean_size": 6.2}}}]}